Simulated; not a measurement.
{"formula": "ZnWN2", "space_group": "P6_3/mmc", "property": "point defect", "of": {"defect": "Zn vacancy"}, "method": {"name": "r²SCAN supercell at one k-point, searched from several starting structures in PBEsol, corrected for its size, and set against HSE06's band edges", "program": "VASP 6.6.1, with our DFT code for the band edges and the permittivity, and pydefect 0.10.1 for the correction"}, "notes": ["Charges from +2 to −2 were calculated, in a supercell of 96 atoms whose images lie 10.1 Å apart. There, at one mean-value k-point, away from Γ, VASP relaxed ten defect structures with PBEsol, and then, with r²SCAN, the best at each charge that the defect held. A relaxation stops, often at its first step in the second functional, once it is predicted to gain under 4 meV more in the first or 8 meV in the second, and that gain is counted. One that runs out of steps may have up to 50 meV left. The size correction (after Kumagai and Oba) uses a static permittivity of 18 to 36 by axis.", "At a charge of 0 or above, the vacancy's holes can bond the anions around it in many ways. So further starting structures brought those anions together, or moved one towards the empty site. The most promising new structures, if any, were also relaxed in r²SCAN, and count where it finds them clearly lower. A still lower one isn't ruled out."], "caution": "Some of these results are doubtful; see the notes after them.", "structure": {"cell": {"a": 2.904, "c": 10.768}, "sites": [["Zn", "2a", 0, 0, 0], ["W", "2c", "1/3", "2/3", 0.25], ["N", "4f", "1/3", "2/3", 0.6294]], "relaxed_in": "r²SCAN", "starting_structure": "a calculated one from the Open Quantum Materials Database"}, "values": {"host_band_gap_eV": 0.96, "stable_charges": [0, -1, -2], "transition_levels": [{"charges": "0/-1", "above_valence_band_eV": 0.01, "below_conduction_band_eV": 0.95, "kind": "shallow acceptor"}, {"charges": "-1/-2", "above_valence_band_eV": 0.04, "below_conduction_band_eV": 0.92, "kind": "shallow acceptor"}], "formation_energy_with_fermi_level_at_valence_band_top_eV": {"0": -0.49, "-1": -0.48, "-2": -0.43}, "formation_energy_with_fermi_level_in_mid_gap_eV": -1.39, "growth_for_these_energies": {"chemical_potentials_from_elements_at_0_K_eV": {"Zn": 0.0}, "in_equilibrium_with": ["the phases into which the crystal would decompose, in its place", "elemental Zn", "solid W₂N₃ from the Materials Project", "solid Zn₃WN₄ from the Materials Project"]}}, "ground_state": {"method": "r²SCAN", "program": "our DFT code", "energy_above_hull_meV_per_atom": 35, "magnetic_order": "none"}, "notes_on_the_results": {"notes": ["Its formation energy is below zero at every Fermi level, so either the crystal takes up this defect in bulk, or a competing phase that would limit it isn't listed.", "Aligned by the mean electrostatic potential, HSE06's valence-band top lies 0.26 eV below r²SCAN's, and its conduction-band bottom 0.21 eV above r²SCAN's, whose gap is 0.48 eV with the supercell's settings. These values leave out spin–orbit coupling, which hardly changes the ground state's gap. Unless it is said below, a deep level stays put while those edges move, so its depth changes by that edge's shift.", "The level (0/−1) is shallow: no deeper state of its hole was found by a search that began in PBEsol, and a hydrogen-like model with a calculated band mass of 0.62 free-electron masses binds it by roughly 0.01 eV. The level (−1/−2) is shallow: no deeper state of its hole was found by a search that began in PBEsol, and a hydrogen-like model with a calculated band mass of 0.62 free-electron masses binds it by roughly 0.042 eV.", "At a charge of −2, its 6 nearest N (at first 2.18 Å away) move about 0.05 Å outwards.", "By these energies the crystal can't form from N₂ at 1000 K and 1 bar (−1.03 eV for N), so, of the growths that its competing phases allow, the one that needs the least of that gas is taken, whether or not it is the best. These energies put the crystal 35 meV per atom above its competing phases of other formulas, so it is taken as level with them, which narrows the chemical potentials' range or fixes them.", "The remaining notes are on the crystal's structure and ground state.", "Another structure of this formula, one built by analogy with a form of ZnMoN₂, in space group P6_3mc, lies 24 meV per atom below the crystal.", "In r²SCAN, a gap as narrow as this crystal's is often half the real one, or less."], "on_the_method": {"known_error": "This sort of defect wasn't checked systematically, but donors' levels deeper than 0.1 eV were 0.4 eV from measured ones on average, and anion vacancies' 0.6 eV; formation energies were 0.5 eV off for Schottky and Frenkel pairs, nearly all in halides, and a like calculation of neutral oxygen vacancies was 0.8 eV off."}}, "run_times": {"this_property": ["Our DFT code, r²SCAN single point (8 atoms, 192 k-points): 8 s on 4 vCPUs (Intel Xeon Platinum 8375C).", "Our DFT code, HSE06 single point with band energies (8 atoms, 243 k-points, bands at 2 k-points): 37 s on 16 vCPUs (AMD EPYC).", "Our DFT code, HSE06 single point (8 atoms, 243 k-points): 33 s on 16 vCPUs (Intel Xeon).", "Our DFT code, r²SCAN single point with band energies (8 atoms, 300 k-points, bands at 4 k-points): 6 s on 4 vCPUs (AMD EPYC).", "Our DFT code, r²SCAN DFPT Γ-point phonons, permittivity and Born charges with their ground state (8 atoms, 243 k-points, further k-points of its own for the field's response): 15 s on 16 vCPUs (AMD EPYC).", "pydefect, finite-size charge corrections, 5 runs: 2 to 3 s each on 4 vCPUs (AMD EPYC), summing to 11 s.", "Its runs, timed or not, include those on the perfect crystal, and any on an element, but not those behind its hull of competing phases."]}}